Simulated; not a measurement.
{"formula": "C5H16ClN2O4PPd", "space_group": "P-1", "property": "relaxed structure and formation energy", "method": {"name": "r²SCAN+rVV10", "program": "dft", "known_error": "On molecular and organic crystals with hydrogen in our tests, none with a Hubbard U, it put 14 formation energies 0.1 eV per atom below their measured enthalpies, and made volumes 5% too small, on average. Its competing phases and elements may have used any of our builds. Put on one zero, their energies agreed within 0.13 meV per atom in nine of ten, but about one magnetic run in fifty ended in another state."}, "notes": ["The hull is built from a list of measured and predicted phases of these elements, in the same method. Most of those were relaxed by a learned potential and then loosely by DFT, which in a few left the potential's cell as it was.", "In our tests the cohesive energies of 22 transition metals missed by 0.4 eV per atom on average, and a compound carries its elements' errors in proportion.", "The formation energy leaves out zero-point energy, which matters with so much hydrogen, and in our tests those of compounds rich in N–H bonds lay 0.06 to 0.19 eV per atom below their measured enthalpies.", "The cohesive energy is relative to free atoms, and not to free molecules.", "An organic compound can lie far above the hull and still keep, since its bonds change only over high barriers.", "The groups are judged by their atoms' distances, and leave out bonds to metals.", "A label such as N1 counts that element's sites, in the structure's order.", "Our list of phases has no other structure of this formula, so none was compared.", "In a crystal of molecules, the gap in r²SCAN+rVV10 was typically 35 to 45% narrower than by G₀W₀ in our tests."], "values": {"formation_energy_eV_per_atom": -0.593, "energy_above_hull_meV_per_atom": 131, "cohesive_energy_eV_per_atom": 4.13, "band_gap_eV": 2.51, "gap_is_direct": true, "least_direct_gap_eV": 2.51, "density_g_per_cm3": 2.04, "volume_Å3_per_atom": 9.25, "magnetic_order": "none", "covalent_groups_of_non_metals_per_formula_unit": {"C5H14N2O3P": 1, "H2O": 1}, "dimensions_of_bonding": 0, "is_polar": false, "nearest_neighbours_Å": {"H–O": 0.97, "N–H": 1.02, "H–C": 1.09, "N–C": 1.48, "P–O": 1.5, "N–Pd": 2.0, "H–Cl": 2.28}, "neighbours": {"N1": "1 H at 1.03 Å, 2 C at 1.49 and 1.50 Å (C–N–C 118°) and 1 Pd at 2.03 Å", "N2": "2 H at 1.02 Å (107° apart), 1 C at 1.48 Å and 1 Pd at 2.00 Å (C–N–Pd 109°)", "H1, H3, H5, H7, H8, H9, H11, H14, H15 and H16": "1 C at 1.09 Å", "H2 and H10": "1 N at 1.02 to 1.03 Å, facing 1 Cl at 2.28 to 2.43 Å (N–H···Cl 144 to 162°)", "H4": "1 O at 1.03 Å, facing 1 O at 1.48 Å (O–H···O 173°)", "H6": "1 N at 1.02 Å, facing 1 O at 1.90 Å (N–H···O 172°)", "H12 and H13": "1 O at 0.97 Å, facing 1 O at 1.86 to 1.88 Å (O–H···O 173 to 176°)", "Pd": "2 N at 2.00 and 2.03 Å, 1 O at 2.07 Å and 1 Cl at 2.31 Å [PdN₂OCl square, angles 85 to 94°]", "C1 and C5": "3 H at 1.09 Å and 1 C at 1.52 to 1.53 Å", "C2 and C4": "2 H at 1.09 Å (108 to 109° apart), 1 N at 1.48 to 1.49 Å and 1 C at 1.51 Å (N–C–C 107 to 108°)", "C3": "1 N at 1.50 Å, 2 C at 1.52 and 1.53 Å and 1 P at 1.85 Å", "P": "3 O (1 at 1.50, 1 at 1.54 and 1 at 1.57 Å) and 1 C at 1.85 Å", "O1": "1 H at 1.03 Å and 1 P at 1.57 Å", "O2": "1 P at 1.54 Å and 1 Pd at 2.07 Å (P–O–Pd 111°)", "O3": "1 H at 1.48 Å (bonded to another atom) and 1 P at 1.50 Å", "O4": "2 H at 0.97 Å (103° apart)", "Cl": "1 H at 2.28 Å (bonded to another atom) and 1 Pd at 2.31 Å"}, "shortest_distances_of_other_pairs_Å": {"Pd–Pd": 3.28}, "lowest_mixture_of_other_formulas": [{"formula": "NH4H2PO4", "space_group": "Fdd2", "share_of_atoms": 0.4, "formation_energy_eV_per_atom": -1.296, "structure_is_from": "the Materials Project"}, {"formula": "CH4", "space_group": "I-43m", "share_of_atoms": 0.25, "formation_energy_eV_per_atom": -0.258, "structure_is_from": "the Materials Project"}, {"formula": "NH4Cl", "space_group": "P-43m", "share_of_atoms": 0.2, "formation_energy_eV_per_atom": -0.706, "structure_is_from": "the Materials Project"}, {"formula": "C", "share_of_atoms": 0.117}, {"formula": "Pd", "share_of_atoms": 0.033}], "energy_above_that_mixture_meV_per_atom": 131}, "measured": ["Measured at 100 K: a = 7.216 Å, b = 7.898 Å, c = 10.318 Å, α = 97.97°, β = 98.40° and γ = 95.89° (Dudko et al., Acta Crystallographica E, 2010; COD 2225021). The relaxed volume is 2.9% smaller. In the measured cell, the relaxed fractional coordinates put every atom but H within 0.08 Å of its measured place, and every H within 0.29 Å. A measured place of H is often rough, above all where it was found with X-rays, which hardly see H and put it too near the atom that it is bonded to.", "Measured: volume 9.53 Å³/atom (100 K, diffraction)."], "structure": {"cell": {"a": 7.105, "b": 7.825, "c": 10.283, "alpha": 98.18, "beta": 99.26, "gamma": 94.74}, "sites": [["N", "2i", 0.1832, 0.2521, 0.171], ["N", "2i", 0.2633, 0.1542, 0.9216], ["H", "2i", 0.0111, 0.3955, 0.3696], ["H", "2i", 0.0362, 0.2512, 0.1551], ["H", "2i", 0.0435, 0.3154, 0.9259], ["H", "2i", 0.1309, 0.9719, 0.5926], ["H", "2i", 0.2053, 0.4047, 0.5034], ["H", "2i", 0.1944, 0.0919, 0.8299], ["H", "2i", 0.2071, 0.5142, 0.1331], ["H", "2i", 0.2265, 0.5345, 0.3783], ["H", "2i", 0.2616, 0.4174, 0.8955], ["H", "2i", 0.4067, 0.1673, 0.918], ["H", "2i", 0.4163, 0.4072, 0.1293], ["H", "2i", 0.3926, 0.1829, 0.6285], ["H", "2i", 0.4162, 0.7884, 0.2753], ["H", "2i", 0.4677, 0.8131, 0.7125], ["H", "2i", 0.4736, 0.5868, 0.6627], ["H", "2i", 0.4831, 0.7305, 0.5454], ["Pd", "2i", 0.2268, 0.0201, 0.0693], ["C", "2i", 0.1673, 0.4085, 0.3966], ["C", "2i", 0.1994, 0.3286, 0.9537], ["C", "2i", 0.2522, 0.2624, 0.3183], ["C", "2i", 0.2606, 0.3907, 0.1021], ["C", "2i", 0.4708, 0.2837, 0.3507], ["P", "2i", 0.1611, 0.0479, 0.3517], ["O", "2i", 0.0632, 0.9501, 0.671], ["O", "2i", 0.2083, 0.9138, 0.2405], ["O", "2i", 0.2404, 0.0214, 0.4909], ["O", "2i", 0.4648, 0.2636, 0.7042], ["Cl", "2i", 0.2759, 0.7611, 0.9466]], "relaxed_in": "r²SCAN+rVV10", "before_relaxation": {"source": "a measured one from the Crystallography Open Database", "space_group": "P-1", "cell": {"a": 7.216, "b": 7.898, "c": 10.318, "alpha": 97.97, "beta": 98.4, "gamma": 95.89}, "sites": [["N", "2i", 0.1808, 0.2519, 0.1696], ["N", "2i", 0.2614, 0.1578, 0.9218], ["H", "2i", 0.0241, 0.3895, 0.3688], ["H", "2i", 0.06, 0.246, 0.15], ["H", "2i", 0.0613, 0.3209, 0.9288], ["H", "2i", 0.117, 0.962, 0.613], ["H", "2i", 0.1944, 0.4037, 0.4896], ["H", "2i", 0.199, 0.094, 0.839], ["H", "2i", 0.2044, 0.4989, 0.1265], ["H", "2i", 0.2125, 0.5182, 0.3746], ["H", "2i", 0.2596, 0.4106, 0.903], ["H", "2i", 0.368, 0.165, 0.922], ["H", "2i", 0.3965, 0.4126, 0.1242], ["H", "2i", 0.423, 0.184, 0.649], ["H", "2i", 0.428, 0.776, 0.281], ["H", "2i", 0.4878, 0.8018, 0.7079], ["H", "2i", 0.4886, 0.5985, 0.6699], ["H", "2i", 0.4964, 0.7199, 0.5584], ["Pd", "2i", 0.2271, 0.024, 0.0701], ["C", "2i", 0.1618, 0.4064, 0.3944], ["C", "2i", 0.2, 0.3285, 0.9536], ["C", "2i", 0.246, 0.2633, 0.3169], ["C", "2i", 0.2573, 0.3907, 0.1007], ["C", "2i", 0.463, 0.288, 0.348], ["P", "2i", 0.1575, 0.0489, 0.3505], ["O", "2i", 0.0616, 0.9549, 0.6711], ["O", "2i", 0.2068, 0.9194, 0.24], ["O", "2i", 0.2368, 0.0237, 0.4882], ["O", "2i", 0.4732, 0.2591, 0.7056], ["Cl", "2i", 0.2766, 0.769, 0.9489]]}}, "notes_on_the_results": {"notes": ["DFT reaches this structure both by itself and after a learned potential has taken the relaxation's first steps. No distortion of lower symmetry was looked for, except any that an order of spins or orbitals brings, so the crystal may be unstable against one.", "Through its 2 N, 1 O and 1 Cl, Pd shares a corner with 1 P. Through its 3 O, P shares a corner with 1 Pd. That count leaves out C.", "The strongest bonds, judged by their lengths, form separate PdC₅PO₃N₂H₁₄Cl and H₂O groups, and the shortest contact between those is H–O at 1.48 Å. That joins two of one kind of part, and not parts of different kinds. Between atoms other than H it is O–O at 2.50 Å.", "The formation energy is relative to N₂ molecules, H₂ molecules, fcc Pd (ferromagnetic in r²SCAN+rVV10, unlike the real metal; the moments lower that metal by about 10 meV per Pd atom), graphite, black P (measured enthalpies usually start from red P or else from white P, which lies higher), O₂ molecules and Cl₂ molecules.", "The relaxed crystal is itself among the listed phases, and the Materials Project or the COD lists a sample in its space group.", "No moments survive from a start with parallel spins.", "The band gap is direct, at Γ."]}, "run_times": {"relaxation_and_ground_state": ["The learned potential PET-MAD, first guess at the structure, which DFT may not use (60 atoms): 47 s on 4 vCPUs (AMD EPYC).", "r²SCAN+rVV10 single point, 2 runs (60 atoms, 18 k-points, spin-polarised): 16 s each on 16 vCPUs (AMD EPYC).", "r²SCAN+rVV10 relaxation, 4 runs (60 atoms): from 15 s (12 k-points, 6 steps) to 27 s (18 k-points, 13 steps) on 16 vCPUs (AMD EPYC), summing to 84 s.", "r²SCAN+rVV10 single point with band energies, 2 runs (60 atoms, 18 k-points): 16 s (bands at 16 k-points) and 28 s (bands at 80 k-points) on 16 vCPUs.", "Together these used 46 vCPU-minutes."]}}